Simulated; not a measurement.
{"formula": "Sr2La2MgTi3O12", "space_group": "P1", "property": "band gap", "method": {"name": "HSE06, without phonons or spin–orbit coupling, but for the values that name the coupling", "program": "dft", "known_error": "In our tests on 25 oxides of early transition metals to which it gave 2 to 4 eV, HSE06 missed the measured gap, mostly an edge of absorption, by 0.4 eV on average, and was usually too wide."}, "notes": ["Whether the gap is direct is left open, since the calculated cell is nearly 2 copies of a smaller one, whose bands it folds together."], "values": {"band_gap_eV": 3.66, "gap_type": null, "least_direct_gap_eV": null, "band_gap_with_spin_orbit_eV": 3.66}, "structure": {"cell": {"a": 5.549, "b": 5.56, "c": 7.825, "alpha": 89.96, "beta": 89.98, "gamma": 90}, "sites": [["Sr", "1a", 0, 0, 0], ["Sr", "1a", 0.4732, 0.4988, 0.4889], ["La", "1a", 0.5013, 0.4953, 0.007], ["La", "1a", 0.9615, 0.988, 0.4812], ["Mg", "1a", 0.4858, 0.9971, 0.2435], ["Ti", "1a", 0.4775, 0.9972, 0.7426], ["Ti", "1a", 0.9812, 0.4954, 0.7452], ["Ti", "1a", 0.9892, 0.4964, 0.2441], ["O", "1a", 0.2049, 0.7661, 0.2789], ["O", "1a", 0.217, 0.7706, 0.7076], ["O", "1a", 0.2588, 0.2819, 0.2138], ["O", "1a", 0.2625, 0.2714, 0.7755], ["O", "1a", 0.4832, 0.9278, 0.9831], ["O", "1a", 0.5094, 0.0486, 0.5049], ["O", "1a", 0.7313, 0.7333, 0.7146], ["O", "1a", 0.7273, 0.7217, 0.2697], ["O", "1a", 0.7557, 0.2409, 0.7787], ["O", "1a", 0.7638, 0.2391, 0.2147], ["O", "1a", 0.9906, 0.5508, 0.9903], ["O", "1a", 0.9925, 0.4306, 0.4983]], "relaxed_in": "r²SCAN", "starting_structure": "a calculated one from the Materials Project"}, "ground_state": {"method": "r²SCAN", "program": "dft", "energy_above_hull_meV_per_atom": 16, "band_gap_eV": 2.54, "magnetic_order": "none"}, "notes_on_the_results": {"notes": ["Spin–orbit coupling doesn't change the gap in r²SCAN on this structure, and so is taken not to change HSE06's."]}, "run_times": {"this_property": ["HSE06 single point with band energies (20 atoms, 32 k-points, bands at 2 k-points): 44 s on 16 vCPUs (AMD EPYC).", "r²SCAN+SOC single point with band energies (20 atoms, 36 k-points, with a search for the band edges over many further k-points): 94 s on 16 vCPUs (AMD EPYC).", "Together these used 37 vCPU-minutes.", "Of these, the runs added for a study of the band edges with spin–orbit coupling (methods run: r²SCAN+SOC) used 25 vCPU-minutes.", "A calculation may also rest on runs that weren't added for it."]}}